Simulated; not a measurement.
{"formula": "C18H34Ge4S2", "space_group": "P-1", "property": "refractive index and optical absorption", "method": {"name": "r²SCAN+rVV10 by independent particles, moved to HSE06's gap, without excitons, local fields, phonons or spin–orbit coupling", "program": "dft", "known_error": "In our tests on three crystals of molecules or rare-gas atoms the refractive index was 6 to 9% too high, partly because their relaxed cells are denser than the measured ones."}, "notes": ["Local fields, which are strong in a molecule or a molecular ion, would lower the index most along its bonds, and can halve the birefringence.", "The onsets rest on HSE06's gap, which is too narrow in such crystals, and leave out excitons, which lower a real edge and so take back much of that error, or reverse it. In our two tests, that gap lay 0.3 and 0.4 eV above the measured edge of absorption.", "Coordinates of k are in the reciprocal axes of the conventional cell.", "The remaining notes are on the crystal's structure and ground state.", "In a crystal of molecules, the gap in r²SCAN+rVV10 was typically 35 to 45% narrower than by G₀W₀ in our tests."], "structure": {"cell": {"a": 6.633, "b": 8.369, "c": 12.243, "alpha": 92.22, "beta": 95.35, "gamma": 111.97}, "sites": [["Ge", "2i", 0.2074, 0.4632, 0.2443], ["Ge", "2i", 0.2599, 0.7429, 0.3306], ["C", "2i", 0.0497, 0.7333, 0.4348], ["C", "2i", 0.0692, 0.9822, 0.0424], ["C", "2i", 0.1058, 0.6724, 0.793], ["C", "2i", 0.2134, 0.8714, 0.2082], ["C", "2i", 0.2946, 0.0405, 0.0583], ["C", "2i", 0.3375, 0.3348, 0.3383], ["C", "2i", 0.3409, 0.5053, 0.1073], ["C", "2i", 0.3742, 0.9769, 0.1508], ["C", "2i", 0.439, 0.1206, 0.6067], ["H", "2i", 0.0598, 0.8629, 0.4599], ["H", "2i", 0.1164, 0.3429, 0.6032], ["H", "2i", 0.083, 0.6723, 0.5078], ["H", "2i", 0.1254, 0.7812, 0.851], ["H", "2i", 0.1889, 0.5951, 0.8322], ["H", "2i", 0.1839, 0.7223, 0.7202], ["H", "2i", 0.2669, 0.5769, 0.0556], ["H", "2i", 0.2605, 0.3123, 0.4142], ["H", "2i", 0.3123, 0.2104, 0.2959], ["H", "2i", 0.3245, 0.1286, 0.6631], ["H", "2i", 0.3141, 0.3822, 0.063], ["H", "2i", 0.3989, 0.1265, 0.0048], ["H", "2i", 0.4001, 0.1669, 0.5286], ["H", "2i", 0.419, -0.0143, 0.5929], ["H", "2i", 0.4534, 0.9912, 0.8246], ["H", "2i", 0.4833, 0.4205, 0.8769], ["H", "2i", 0.487, 0.5929, 0.6409], ["S", "2i", 0.0392, 0.1502, 0.8546]], "relaxed_in": "r²SCAN+rVV10", "starting_structure": "a measured one from the Crystallography Open Database"}, "values": {"refractive_index_at_long_wavelengths": 1.76, "electronic_permittivity": 3.11, "refractive_index_at_589_nm": 1.84, "refractive_index_at_589_nm_by_polarisation": {"at 39° from b": 1.66, "at 40° from a": 1.81, "at 44° from c": 2.03}, "birefringence_at_long_wavelengths": 0.257, "birefringence_at_589_nm": 0.373, "abbe_number": 11, "onset_of_direct_absorption_at_1_per_μm_eV": 3.25, "onset_above_band_gap_eV": 0.08, "onset_of_direct_absorption_at_10_per_μm_eV": 3.25, "direct_absorption_at_589_nm_per_μm": 0, "efficiency_of_an_ideal_solar_cell_0.5_μm_thick_by_direct_absorption_percent": 2.0}, "ground_state": {"method": "r²SCAN+rVV10", "program": "dft", "energy_above_hull_meV_per_atom": 136, "magnetic_order": "none"}, "notes_on_the_results": {"notes": ["Every transition is moved up by 0.62 eV, which makes the least direct gap 3.25 eV, as in HSE06. The band gap in HSE06 is 3.18 eV, and without phonons nothing is absorbed between the two.", "The transition across r²SCAN+rVV10's least direct gap, at the zone-boundary point k = (0.5, −0.5, 0), is allowed: its Kane energy 2|p|²/m is 1.42 eV, as a mean over polarisations.", "Some polarisation reaches 1 per μm at 3.25 eV, and each has done so by 4.63 eV. But they don't all reach it at once until 5.21 eV.", "Up to 10 eV, the mean ε₂, smoothed by 0.1 eV, has peaks of 3.8 at 3.4 eV, 1.1 at 4.8 eV, 1.7 at 6.1 eV and 3.2 at 8.5 eV.", "Sunlight (AM1.5G) offers 1.1 mA/cm² above the band gap of 3.18 eV, of which a film 500 nm thick on a mirror, with no reflection at its front, absorbs 0.7 by direct transitions. With only the radiative loss of a perfect absorber with that gap, a film's efficiency would be 2.0%.", "The remaining notes are on the crystal's structure and ground state.", "Its volume ends 5% smaller than in the measured structure from which it began. The calculation leaves out thermal and zero-point expansion."]}, "run_times": {"this_property": ["HSE06 single point with band energies (58 atoms, 18 k-points, bands at 6 k-points): 32 s on 32 vCPUs (Intel Xeon).", "r²SCAN+rVV10 single point with independent-particle optics (58 atoms, 30 k-points, 234 bands, k·p interpolation between the k-points): 33 s on 16 vCPUs (AMD EPYC).", "r²SCAN+rVV10 single point with independent-particle optics (58 atoms, 30 k-points, 1 k-point for the optics, 83 empty bands): 17 s on 16 vCPUs (AMD EPYC).", "Together these used 30 vCPU-minutes."]}}